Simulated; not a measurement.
{"formula": "AlTi4N3", "space_group": "P6_3/mmc", "property": "dilute substitutional solute", "of": {"solute": "Sc"}, "method": {"name": "r²SCAN supercell, relaxed in a fixed cell and corrected for its strain", "program": "dft", "known_error": "In pure non-magnetic metals, plain r²SCAN missed 22 measured heats of solution by 0.13 eV on average and up to 0.5, 32 changes of volume by 0.6 Å³ and up to 3.8, with transition metals' the worst, and 18 bindings with a vacancy by 0.07 eV and up to 0.2, and all three heats at saturation were 0.3 to 0.7 eV too high; no compound was checked."}, "notes": ["One atom of Sc took the place of one of Ti or Al or N in a supercell of 144 atoms that repeats every 8.9 Å, and the atoms were relaxed in the fixed cell. Each of five unlike sites was calculated.", "An element's sites are numbered in the order in which the structure lists them."], "caution": "The crystal's structure or ground state is in some doubt; see the notes after the results.", "structure": {"cell": {"a": 2.98, "c": 23.405}, "sites": [["Al", "2c", "1/3", "2/3", 0.25], ["Ti", "4e", 0, 0, 0.1544], ["Ti", "4f", "1/3", "2/3", 0.0539], ["N", "2a", 0, 0, 0], ["N", "4f", "1/3", "2/3", 0.6052]], "relaxed_in": "r²SCAN", "starting_structure": "a measured one from the Crystallography Open Database"}, "values": {"replaces": "Ti", "site": ["Ti", "4f", "1/3", "2/3", 0.0539], "heat_of_solution_from_its_element_eV": -1.29, "chemical_potential_of_the_replaced_atom_for_that_heat_from_its_element_eV": -1.04, "heat_of_solution_at_saturation_eV": 0.13, "change_of_volume_Å3_per_solute_atom": 3.2}, "ground_state": {"method": "r²SCAN", "program": "dft", "energy_above_hull_meV_per_atom": 0, "magnetic_order": "none"}, "notes_on_the_results": {"notes": ["Its heat of solution on Ti2 is −1.29 eV, counted from hcp Sc (space group P6_3/mmc, ferromagnetic in r²SCAN, unlike the real metal; the moments lower that metal by about 40 meV per Sc atom), so dissolving it gives off heat. That is for the growth of the host that favours the solute most, with a chemical potential, counted from the element at 0 K, of −1.04 eV for Ti, in equilibrium with solid AlN from the Materials Project and solid TiN from the Materials Project. The heat would be −0.73 eV on Ti1, 0.49 eV on Al, 6.62 eV on N2 and 8.46 eV on N1, in the growth that favours each. So those differences needn't be site preferences. The Sc prefers the site of Ti2 to that of Al by 2.05 eV where the host is grown poorest in Ti, and the site of Ti2 to that of Al by 1.22 eV where it is poorest in Al or N. At saturation the heat on Ti2 is 0.13 eV, with chemical potentials, counted from the elements at 0 K, of −0.86 eV for Sc and −0.48 eV for Ti, in equilibrium with solid ScN from the Materials Project and solid Ti₂AlN from the Materials Project. The higher the heat at saturation, the less dissolves.", "With the Sc on Ti2, relaxing moves the nearest atoms: 6 N by 0.04 Å outwards. The Sc ends 0.05 Å off the site, and as nearest neighbours has 6 N at 2.16 Å. By the cell's stress and the host's bulk modulus, each atom of Sc would swell the crystal by 3.2 Å³, or 28% of a mean atom's volume. The Sc has next to no moment.", "On Ti1 the Sc would change the volume by +4.0 Å³, and has 3 N at 2.14 Å. On Al it would change the volume by +5.8 Å³, and has 6 Ti at 2.88 Å and 6 Al at 2.99 Å. On N2 it would change the volume by +15.0 Å³, ends 1.39 Å off the site, and has 3 Ti at 2.13 Å. On N1 it would change the volume by +15.9 Å³, ends 0.96 Å off the site, and has 3 Ti at 2.10 to 2.19 Å and 3 N at 2.20 to 2.32 Å.", "No site between the atoms was calculated. Each cell was relaxed again after the Sc had been pushed 0.3 Å off its place, so that no symmetry could hold it. That lowered the cell's energy by 1.52 eV for the lone Sc on N1, and the results above are for that form. A lower form may still have been missed. Zero-point motion and the entropy of vibrations are left out.", "The remaining notes are on the crystal's structure and ground state.", "The ground state's bands, in r²SCAN, touch or overlap only slightly, and that functional can close a real gap."]}, "run_times": {"this_property": ["Choice of a supercell, 2 runs: 2 s each on 16 vCPUs (AMD EPYC).", "r²SCAN single point (16 atoms, 1,323 k-points): 15 s on 4 vCPUs (AMD EPYC 9R45).", "r²SCAN single point, 13 runs: from 10 s (16 atoms, 1,323 k-points) to 7.2 min (144 atoms, 18 k-points, spin-polarised) on 16 vCPUs (AMD EPYC), summing to 39 min.", "r²SCAN single point (144 atoms, 147 k-points): 9.8 min on 32 vCPUs (AMD EPYC).", "r²SCAN relaxation in a fixed cell, 18 runs (144 atoms, 18 k-points): from 64 s (5 steps) to 21 min (spin-polarised, 13 steps) on 16 vCPUs (AMD EPYC), summing to 83 min.", "Together these used 38 vCPU-hours.", "Its runs, timed or not, include those on the perfect crystal, but not any shared ones behind its elements' energies and its competing phases."]}}